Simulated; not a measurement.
{"formula": "La3ZnGa3", "space_group": "C2/m", "property": "plasma frequency and Fermi velocity", "method": {"name": "r²SCAN", "program": "The DFT code and BoltzTraP2 26.3.1", "known_error": "In our tests on 28 metals, its plasma frequencies missed the measured ones by 13% in the median and were mostly too high, most of all in the magnets Fe and FeSn, at 1.7 and 2.6 times the measured."}, "notes": ["BoltzTraP2 interpolated the bands from 1178 irreducible k-points. The sums over the Fermi surface are at 300 K, without spin–orbit coupling. The plasma frequency is Drude's, unscreened. All electrons are taken to have one mean free path λ, which isn't calculated. Correlations that make electrons heavier are left out.", "These are the figures of the magnetic order that is given, and can change much with that order."], "caution": "The crystal's structure or ground state is in some doubt; see the notes after the results.", "structure": {"cell": {"a": 11.109, "b": 4.621, "c": 14.954, "beta": 110.79}, "sites": [["La", "4i", 0.0564, 0, 0.3873], ["La", "4i", 0.0947, 0, 0.9168], ["La", "4i", 0.2561, 0, 0.2218], ["Zn", "4i", 0.243, 0, 0.6082], ["Ga", "4i", 0.3716, 0, 0.4582], ["Ga", "4i", 0.3919, 0, 0.9271], ["Ga", "4i", 0.4436, 0, 0.7662]], "relaxed_in": "r²SCAN", "starting_structure": "a calculated one from the Alexandria database"}, "values": {"plasma_frequency_eV": 1.7, "rms_fermi_velocity_1e5_m_per_s": 2.23, "resistivity_times_mean_free_path_1e-16_ohm_m2": 42.3, "lowest_plasma_frequency_eV": 1.63, "highest_plasma_frequency_eV": 1.74, "resistivity_times_mean_free_path_along_best_axis_1e-16_ohm_m2": 40.8, "resistivity_times_mean_free_path_along_worst_axis_1e-16_ohm_m2": 44.6, "spin_polarisation_of_current_percent": 6}, "ground_state": {"method": "r²SCAN", "program": "dft", "energy_above_hull_meV_per_atom": 15, "magnetic_order": "ferromagnetic", "kind_of_order_is_decided_in_this_method": false}, "notes_on_the_results": {"notes": ["The plasma frequency is 1.74 eV at 2° from the normal to the bc plane, 1.73 along b and 1.63 at 2° from c, with a root mean square of 1.70.", "The resistivity times λ is 40.8 × 10⁻¹⁶ Ω m² along b, 41.7 at 9° from a and 44.6 at 9° from the normal to the ab plane, with a harmonic mean of 42.3.", "The mean plasma frequency is 1.23 eV for the majority spin and 1.17 eV for the minority spin, which add in squares. In these sums the two spins have 0.40 and 0.17 states per eV and atom, with root-mean-square velocities of 1.94 and 2.80 × 10⁵ m/s. With one relaxation time, the current's spin polarisation is 6%, in favour of the majority spin.", "The remaining notes are on the crystal's structure and ground state.", "The magnetic order is undecided, since a rougher run with opposed spins, which are slight within the atomic spheres, ended near or below parallel spins and wasn't followed up. DFT often gives a metal weak moments that the real one lacks, so this one's may not be real."]}, "run_times": {"this_property": ["r²SCAN single point with band energies, 8 runs (14 atoms, 288 k-points, spin-polarised): from 54 s (bands at 69 k-points) to 3.0 min (bands at 320 k-points) on 16 vCPUs, summing to 15 min.", "BoltzTraP2, band interpolation and Boltzmann transport, 4 runs (14 atoms, 16 bands): from 3 s (69 irreducible k-points) to 9 s (1,178 irreducible k-points) on 4 vCPUs (Intel Xeon), summing to 21 s.", "Together these used 4.1 vCPU-hours."]}}